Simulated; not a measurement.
{"formula": "BaTm2CuO5", "space_group": "Pnma", "property": "electric field gradients and quadrupole couplings", "method": {"name": "r²SCAN+U (U = 3 eV on Cu)", "program": "our DFT code", "known_error": "In our tests on 74 crystals, none a known magnet or with a U, 83 quadrupole couplings lay typically 10% from the measured ones, but small ones can be far off, and in four salts with nearly degenerate d orbitals Fe's Mössbauer splittings were mostly 1.6 to 3 times too large."}, "notes": ["The gradients are for atoms at rest. Vzz is the tensor's principal value of largest size. A coupling is the size of eQVzz/h, for the isotope's tabulated quadrupole moment Q (Stone, IAEA, INDC(NDS)-0833, 2021). A site's number counts its element's sites in the structure's order.", "The gradients are those of the magnetic state, whose order, uneven filling of the orbitals or slight distortion can give a site a gradient or an asymmetry that the structure's symmetry forbids. Where it makes a site's atoms differ, the largest is given. An NQR line leaves out the hyperfine field of that order, which would split it.", "Any hyperfine field from the 4f moments of Tm is left out.", "The remaining notes are on the crystal's structure and ground state.", "Tm is calculated as trivalent, with its 4f electrons held in the core, so their moment and levels are left out. Its PAW file is pslibrary's, regenerated with an added f projector that was set by agreement with VASP.", "Tm's empty 4f level may really lie below the conduction band, and narrow the gap.", "In our tests on ten oxides and oxychlorides of divalent Cu, the gap in r²SCAN with a U missed measured ones by 0.4 eV on average, and was from 1.0 too narrow to 0.4 too wide.", "r²SCAN+U can choose the wrong magnetic order, or give one to a crystal that really has none."], "caution": "Some of these results are doubtful; see the notes after them.", "structure": {"cell": {"a": 12.016, "b": 5.597, "c": 7.042}, "sites": [["Ba", "4c", 0.0957, 0.25, 0.0706], ["Tm", "4c", 0.212, 0.25, 0.6168], ["Tm", "4c", 0.4261, 0.25, 0.8979], ["Cu", "4c", 0.3398, 0.25, 0.2862], ["O", "4c", 0.3986, 0.25, 0.5855], ["O", "8d", 0.0677, 0.5043, 0.6622], ["O", "8d", 0.2274, 0.0025, 0.3592]], "relaxed_in": "r²SCAN+U (U = 3 eV on Cu)", "starting_structure": "a calculated one from the Materials Project"}, "values": {"sites": {"Ba": {"Vzz_1e21_V_per_m2": 11.4, "asymmetry": 0.15, "isotope": "137Ba", "quadrupole_coupling_size_MHz": 64.8, "highest_NQR_line_MHz": 32.5}, "Tm1": {"Vzz_1e21_V_per_m2": null}, "Tm2": {"Vzz_1e21_V_per_m2": null}, "Cu": {"Vzz_1e21_V_per_m2": -13.4, "asymmetry": 0.02, "Vzz_axis": "at 82° to its shortest bond (to O)", "isotope": "63Cu", "quadrupole_coupling_size_MHz": 71.1, "highest_NQR_line_MHz": 35.6}, "O1": {"Vzz_1e21_V_per_m2": 2.04, "asymmetry": 0.17, "isotope": "17O", "quadrupole_coupling_size_MHz": 1.26, "highest_NQR_line_MHz": 0.376}, "O2": {"Vzz_1e21_V_per_m2": 4.84, "asymmetry": 0.32, "isotope": "17O", "quadrupole_coupling_size_MHz": 3.0, "highest_NQR_line_MHz": 0.882}, "O3": {"Vzz_1e21_V_per_m2": 4.76, "asymmetry": 0.23, "isotope": "17O", "quadrupole_coupling_size_MHz": 2.95, "highest_NQR_line_MHz": 0.876}}}, "ground_state": {"method": "r²SCAN+U", "program": "our DFT code", "energy_above_hull_meV_per_atom": 0, "magnetic_order_without_4f_moments": "antiferromagnetic"}, "notes_on_the_results": {"notes": ["In 10²¹ V/m², Vzz comes out as −9.65 (asymmetry 0.38) at Tm1 and −10.3 (asymmetry 0.01) at Tm2. That isn't given as a value, since the 4f electrons are frozen as a round shell, which leaves out their own gradient.", "Among the atoms of Cu, Vzz lies along 2 different directions.", "By Löwdin's projections, Cu's d orbitals hold 9.31 electrons, and dxy + dx²−y² − (dxz + dyz)/2 − dz² is −0.56, with z along the axis of Vzz. These counts move charge from anions to cations, so they compare only between sites with like neighbours, and to about 0.03 electron. A positive imbalance makes Vzz more positive, but uneven p orbitals, which aren't counted, often outweigh it.", "The remaining notes are on the crystal's structure and ground state.", "The electrons with a U may settle in several states, and this is the lowest that a search found in this cell."]}, "run_times": {"this_property": ["Our DFT code, r²SCAN+U single point with electric field gradients (72 atoms, 48 k-points, spin-polarised): 2.6 min on 16 vCPUs (AMD EPYC).", "Our DFT code, r²SCAN+U single point (72 atoms, 48 k-points, spin-polarised): 4.1 min on 16 vCPUs (AMD EPYC).", "Together these used 1.8 vCPU-hours."]}}